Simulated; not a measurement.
{"formula": "Ba2FeO4", "space_group": "P2_1/c", "property": "altermagnetism and spin splitting", "method": {"name": "r²SCAN+U (U = 2.5 eV on Fe)", "program": "dft", "known_error": "Its classing of a given order agreed with a second analysis for all 137 antiferromagnets in our tests, so it is as sure as the calculated order and structure."}, "notes": ["These values belong to the calculated collinear order, which may well not be the real one, and another order would have others.", "The remaining notes are on the crystal's structure and ground state.", "A real form can lie above another if it is made at high pressure or temperature. DFT can also misrank two forms, as r²SCAN puts rutile above anatase, and hcp Co above bcc.", "In our tests on oxides, the gap in r²SCAN with a U missed measured ones by 0.5 eV on average, and was about as often too wide as too narrow.", "r²SCAN+U can choose the wrong magnetic order, or give one to a crystal that really has none."], "values": {"is_altermagnet": false, "largest_spin_moment_within_a_sphere_μB": 3.01, "best_other_order_less_best_altermagnet_meV_per_magnetic_atom": -8.9}, "structure": {"cell": {"a": 6.136, "b": 7.672, "c": 11.484, "beta": 118.31}, "sites": [["Ba", "4e", 0.0251, 0.0065, 0.3032], ["Ba", "4e", 0.3213, 0.6536, 0.5782], ["Fe", "4e", 0.3414, 0.2218, 0.5836], ["O", "4e", 0.1294, 0.1871, 0.1324], ["O", "4e", 0.2429, 0.1639, 0.929], ["O", "4e", 0.3114, 0.5056, 0.1016], ["O", "4e", 0.3326, 0.7433, 0.3387]], "relaxed_in": "r²SCAN+U (U = 2.5 eV on Fe)", "starting_structure": "a measured one from the Crystallography Open Database"}, "ground_state": {"method": "r²SCAN+U", "program": "dft", "energy_above_hull_meV_per_atom": 34, "magnetic_order": "antiferromagnetic"}, "notes_on_the_results": {"notes": ["In the calculated order, spins are parallel out to 4.75 Å, and opposed in all of the Fe–Fe pairs at 5.02 Å and in all at 5.10 Å. The real crystal's pattern can be another.", "It isn't an altermagnet, since a translation takes one spin's atoms to the other's, which makes the two spins' bands the same at every k-point. Of the orders that were searched, the best altermagnet lies 8.9 meV per Fe higher. That compares the best order of each sort on the structure and k-points of the search's rougher runs, and so leaves out what each gains by relaxing.", "The remaining notes are on the crystal's structure and ground state.", "The crystal lies 34 meV per atom above another structure of this formula, one from our own calculations in space group Cmce."]}}